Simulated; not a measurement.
{"formula": "ScNbO4", "space_group": "Pnc2", "property": "effective masses", "method": {"name": "r²SCAN without spin–orbit coupling or phonons, as the bare bands' conductivity masses, averaged over each edge's carriers at 300 K", "program": "The DFT code and BoltzTraP2 26.3.1", "known_error": "We have no test on bands as narrow as its holes', whose masses depend strongly on the functional, and whose real carriers often hop as small polarons, while in our tests the electrons' masses of 12 semiconductors were 8% off HSE06's."}, "notes": ["A carrier's mass is the harmonic mean over directions.", "The distance to the next band is the least at one k-point, among the states within 0.1 eV of the edge.", "The remaining notes are on the crystal's structure and ground state.", "In a wide-gap oxide of Ti, V, Nb, Ta, Mo or W, the gap in r²SCAN is typically 0 to 15% below the measured edge of absorption, by our tests."], "values": {"electron_mass_mₑ": 2.6, "electron_masses_by_direction_mₑ": {"along c": 1.7, "along b": 3.1, "along a": 4.3}, "electron_density_of_states_mass_mₑ": 4.0, "effective_density_of_conduction_states_at_300_K_per_cm3": 2e+20, "conduction_bottom_at": "Γ", "distance_to_the_next_conduction_band_eV": 0.06, "hole_mass_mₑ": 5.5, "hole_masses_by_direction_mₑ": {"along c": 2.5, "along b": 10, "along a": 21}, "hole_density_of_states_mass_mₑ": 8.5, "effective_density_of_valence_states_at_300_K_per_cm3": 6.2e+20, "valence_top_at": "Γ", "distance_to_the_next_valence_band_eV": 0.01}, "structure": {"cell": {"a": 5.104, "b": 4.813, "c": 5.705}, "sites": [["Sc", "2a", 0, 0, 0], ["Nb", "2b", 0.5, 0, 0.3667], ["O", "4c", 0.189, 0.2115, 0.2853], ["O", "4c", 0.337, 0.7397, 0.5658]], "relaxed_in": "r²SCAN", "starting_structure": "a calculated one from the Alexandria database"}, "ground_state": {"method": "r²SCAN", "program": "dft", "energy_above_hull_meV_per_atom": 14, "magnetic_order": "none"}, "notes_on_the_results": {"notes": ["The remaining notes are on the crystal's structure and ground state.", "The crystal lies 14 meV per atom above another structure of this formula, one from the Materials Project in space group P2/c."]}, "run_times": {"this_property": ["r²SCAN single point with band energies, 2 runs (12 atoms, 72 k-points): 8 s (bands at 1 k-point) and 12 s (bands at 75 k-points) on 4 vCPUs (AMD EPYC).", "r²SCAN single point with band energies, 4 runs (12 atoms, 72 k-points): from 10 s (bands at 238 k-points) to 13 s (bands at 320 k-points) on 16 vCPUs (AMD EPYC), summing to 46 s.", "BoltzTraP2, band interpolation and Boltzmann transport (12 atoms, 6 bands, 563 irreducible k-points): 7 s on 4 vCPUs (AMD EPYC).", "Together these used 14 vCPU-minutes."]}}